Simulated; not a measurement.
{"formula": "FeCr2S4", "space_group": "Fd-3m", "property": "relaxed structure and ground state", "method": {"name": "revPBE+D3", "program": "dft", "in_general": "The crystal is relaxed with density functional theory in a plane-wave PAW code, using revPBE+D3, with spin. That is revPBE, a GGA functional, with the D3(BJ) correction for dispersion forces. DFT starts from a learned potential's guess (PET-MAD or PET-OMat) where that lies near the starting structure, and from the starting structure too where the guess goes far. A few collinear magnetic orders are tried wherever a moment survives, and the relaxation keeps the starting symmetry unless such an order lowers it. All this is at 0 K, for perfectly ordered crystals, without zero-point energy, spin–orbit coupling or a Hubbard U.", "caveats": ["The ground state's runs didn't search the filling of the open d or f shell, so a state of lower energy, perhaps with a gap, may have been missed."]}, "caution": "Some of these results are doubtful; see the notes after them.", "values": {"volume_Å3_per_atom": 17.29, "density_g_per_cm3": 3.95, "formation_energy_eV_per_atom": -0.866, "band_gap_eV": 0.0, "magnetic_order": "ferrimagnetic", "net_spin_moment_μB_per_formula_unit": 2.0, "largest_atomic_spin_moment_μB": 2.91}, "structure": {"origin_choice": 2, "cell": {"a": 9.894}, "sites": [["Fe", "8a", 0.125, 0.125, 0.125], ["Cr", "16d", 0.5, 0.5, 0.5], ["S", "32e", 0.2563, 0.2563, 0.2563]], "relaxed_in": "revPBE+D3", "starting_structure": "a measured one from the Crystallography Open Database", "before_relaxation": {"space_group": "Fd-3m", "origin_choice": 2, "cell": {"a": 9.998}, "sites": [["Fe", "8a", 0.125, 0.125, 0.125], ["Cr", "16d", 0.5, 0.5, 0.5], ["S", "32e", 0.258, 0.258, 0.258]]}}, "measured": ["Measured at an unlisted temperature: a = 9.998 Å (Riedel et al., Journal of Solid State Chemistry, 1981; COD 9012149). The relaxed volume is 3.1% smaller. In the measured cell, the relaxed fractional coordinates put every atom within 0.03 Å of its measured place."], "notes_on_the_results": {"notes": ["Relaxed FeCr₂S₄: space group Fd-3m, 14 atoms in the primitive cell, 17.29 Å³ per atom, 3.95 g/cm³", "Neighbours: Fe has 4 S at 2.25 Å [FeS₄ tetrahedron]. Cr has 6 S at 2.41 Å [CrS₆ octahedron, angles 87 to 93°]. S has 1 Fe at 2.25 Å and 3 Cr at 2.41 Å. The shortest Cr–Cr distance is 3.50 Å.", "Formation energy: −0.866 eV per atom, from ferromagnetic bcc Fe (space group Im-3m), antiferromagnetic bcc Cr (space group Im-3m) and orthorhombic S₈ (space group Fddd).", "D3's coefficients for Cr aren't steady in this crystal. As its lengths go from 85% to 102%, their change moves D3's energy by 234 meV per atom, by the program s-dftd3. In our tests of HSE06+D3, crystals in which it moved by over 8 meV per atom typically came out 2% larger in volume than in r²SCAN+rVV10, and others 3% smaller. So this cell and its energy may be false.", "Magnetism: ferrimagnetic, with a net moment of 2.00 μB per formula unit (μ₀M = 0.193 T). Spins are parallel out to 3.50 Å, and opposed in all of the Cr–Fe pairs at 4.10 Å and in none of the Fe–Fe pairs at 4.28 Å. The moments within atomic spheres, whose radii are about 0.4 of each atom's shortest bond and so grow with it, are Fe −2.91, Cr 2.58, S −0.11 μB.", "This is the lowest state found from 18 collinear starts. On the structure relaxed from parallel spins, rougher runs with fewer k-points give the states these energies in meV per Fe or Cr atom, by the share of pairs that are opposed: this order (none of Cr–Cr at 3.50 Å, all of Cr–Fe at 4.11 Å and none of Fe–Fe at 4.29 Å), −148; half of Cr–Cr at 3.50 Å, 3/4 of Cr–Fe at 4.11 Å and none of Fe–Fe at 4.29 Å, −114; none of Cr–Cr at 3.50 Å, half of Cr–Fe at 4.11 Å and all of Fe–Fe at 4.29 Å, −99; parallel, 0. With each relaxed and with the full k-points, this state lies 149 meV per Fe or Cr atom below parallel spins. The list leaves out further states, from −95 up.", "Band gap (revPBE+D3): none, so it is a metal. The density of states at the Fermi level, averaged over about 0.1 eV, is 0.49 per eV per atom. Its spin polarisation is 97%, in favour of the majority spin. It is on the verge of being a half-metal, and isn't counted as one: the minority spin has a gap of 0.28 eV, with the Fermi level within 0.05 eV of its lower edge."], "on_the_method": {"caveats": ["D3's coefficients for Cr aren't steady in this crystal. As its lengths go from 85% to 102%, their change moves D3's energy by 234 meV per atom, by the program s-dftd3. In our tests of HSE06+D3, crystals in which it moved by over 8 meV per atom typically came out 2% larger in volume than in r²SCAN+rVV10, and others 3% smaller. So this cell and its energy may be false.", "D3's coefficients change steeply with this crystal's size, which may have given it a false cell, energy, modulus or magnetic order."]}}, "run_times": {"this_calculation": ["revPBE+D3 single point, 22 runs (14 atoms): from 5 s (5×5×5 k-mesh, light settings) to 30 s (4×4×4 k-mesh, spin-polarised, light settings) on 4 vCPUs (AMD EPYC), summing to 4.6 min.", "revPBE+D3 single point (28 atoms, 64 k-points, spin-polarised, light settings): 13 s on 16 vCPUs (AMD EPYC).", "revPBE+D3 relaxation, 6 runs (14 atoms, spin-polarised): from 6 s (6×6×6 k-mesh, 6 steps) to 66 s (196 k-points, 8 steps) on 16 vCPUs (AMD EPYC), summing to 2.2 min.", "revPBE+D3 single point with band energies (14 atoms, 7×7×7 k-mesh, bands at 45 k-points, spin-polarised): 16 s on 16 vCPUs (Intel Xeon).", "revPBE+D3 single point with band energies, 2 runs (14 atoms, 7×7×7 k-mesh, bands at 2 k-points, spin-polarised): 13 to 14 s each on 4 vCPUs (AMD EPYC).", "s-dftd3, D3 dispersion energies at several volumes (14 atoms): 1 s on 4 vCPUs (AMD EPYC).", "Together these used 63 vCPU-minutes."]}}